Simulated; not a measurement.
{"material": "amorphous Al₀.₆Si₀.₄O₁.₂₄N₀.₃₁ on 4H-SiC", "family": "amorphous insulators on GaN and silicon carbide", "design": {"channel": "4H-SiC", "host": "Al", "guest": "Si", "share": 0.4, "nitrogen": 0.2}, "what": "one periodic stack of amorphous Al₀.₆Si₀.₄O₁.₂₄N₀.₃₁ and 4H-SiC(0001), with two interfaces", "formula": "Al27C120H24N15O66Si138", "method": "Quenched from the melt with the learned potential PET-MAD, and partly relaxed in r²SCAN with the channel's inner planes held. The barriers use this stack's line-up, HSE06 edges for the channel, and dielectric-dependent PBE0 edges for the vibrating glass. The channel is two mirrored halves, whose backs are capped with hydrogen and face each other across a gap.", "check_against_measurements": {"summary": "Barriers for holes were compared with 18 photoemission values from three groups, mostly of simple oxides on GaN. A change of insulator within one group's values was 0.63 eV off, against 1.03 eV for predicting no change, but among the metal oxides alone it was hardly better than predicting no change. Barriers for electrons failed the same check (1.6 eV off, no better than no change), and oxynitrides, the interface's own dipole and the other properties are unchecked.", "properties": {"barrier for holes": {"bar": "missed, with an error in a change of 0.63 eV, where 0.5 was allowed and predicting no change gives 1.03", "least_change_taken_as_resolved": "0.65 eV"}}, "failed": {"barrier for electrons": "an error in a change of 1.63 eV, against a bar of 0.50 and 1.60 for predicting no change"}}, "known_limit": "Against 12 measured cases on GaN and SiC, ten of this method's conduction edges were within about 0.8 eV, as often high as low. MgO's was about 3 eV too low, and that of an oxide of Al and Ti 1.5 eV too high. So a change in the barrier for electrons between insulators was no better than predicting none.", "caveats": ["By our own rule, a cell is partly crystallised if its cations' strongest Bragg peak is over half a perfect crystal's. Glassy ones have 0.15 to 0.4 of it, and some lie between.", "The hybrid's gaps of these glasses can miss those of real films by about 2 eV either way. Silica's is 9.9 eV against a measured 8.9 (Afanas'ev and Stesmans, 2000), and MgO's barriers on GaN are 2.3 eV for holes and 0.1 for electrons, against a measured 1.2 and 2.8 (Supardan and colleagues, 2019)."], "against_photoemission": "This very pair wasn't compared. In the check's Al₂O₃ on 4H-SiC, the insulator's conduction edge over the channel's valence edge is 0.82 eV below one group's measured value, and the barrier for holes is 0.71 eV above one group's measured value. Nitrogen moves the valence edge, and this design may miss by another amount.", "quench_ps": 13.8, "partly_crystallised": false, "strongest_bragg_peak_of_the_cations": 0.201, "barriers_ev": {"electrons": 1.889, "holes": 1.646}, "r2scan_gap_at_one_k_point_ev": 1.54, "largest_force_left_ev_angstrom": 0.043, "structure_from_learned_potential": {"lattice_angstrom": [[9.228, 5.328, 0.0], [-9.228, 5.328, 0.0], [0.0, 0.0, 45.269]], "sites_fractional": [["Si", 0.0072, 0.5049, 0.607], ["Si", 0.1589, 0.8291, 0.6057], ["Si", 0.9945, 0.9946, 0.6055], ["Si", 0.1671, 0.3346, 0.5985], ["Si", 0.3374, 0.6744, 0.6046], ["Si", 0.3335, 0.1675, 0.6072], ["Si", 0.5037, 0.5038, 0.6061], ["Si", 0.6668, 0.8304, 0.6057], ["Si", 0.5009, 0.9998, 0.6056], ["Si", 0.6634, 0.331, 0.6062], ["Si", 0.8315, 0.6676, 0.605], ["Si", 0.8309, 0.1676, 0.6046], ["C", 0.1682, 0.6681, 0.5911], ["C", 0.3307, 0.9996, 0.5931], ["C", 0.165, 0.1646, 0.5927], ["C", 0.3348, 0.5017, 0.5919], ["C", 0.504, 0.8361, 0.5908], ["C", 0.4986, 0.3339, 0.5924], ["C", 0.6659, 0.6655, 0.5905], ["C", 0.8325, 0.0006, 0.5919], ["C", 0.6661, 0.1689, 0.5908], ["C", 0.8349, 0.4993, 0.5936], ["C", 0.9963, 0.833, 0.5904], ["C", 0.0005, 0.3352, 0.5916], ["Si", 0.1667, 0.6674, 0.5498], ["Si", 0.3331, 0.0, 0.5506], ["Si", 0.1664, 0.1654, 0.5494], ["Si", 0.3342, 0.5008, 0.5492], ["Si", 0.501, 0.8343, 0.5497], ["Si", 0.5002, 0.3333, 0.5502], ["Si", 0.6666, 0.6665, 0.5495], ["Si", 0.8323, 0.9992, 0.5499], ["Si", 0.6661, 0.1669, 0.5496], ["Si", 0.8336, 0.4999, 0.5506], ["Si", 0.9989, 0.833, 0.5494], ["Si", 0.9997, 0.334, 0.5491], ["C", 0.1667, 0.5, 0.536], ["C", 0.3333, 0.8333, 0.536], ["C", 0.1667, 1.0, 0.536], ["C", 0.3333, 0.3333, 0.536], ["C", 0.5, 0.6667, 0.536], ["C", 0.5, 0.1667, 0.536], ["C", 0.6667, 0.5, 0.536], ["C", 0.8333, 0.8333, 0.536], ["C", 0.6667, 1.0, 0.536], ["C", 0.8333, 0.3333, 0.536], ["C", 0.0, 0.6667, 0.536], ["C", 0.0, 0.1667, 0.536], ["Si", 0.1667, 0.5, 0.4941], ["Si", 0.3333, 0.8333, 0.4941], ["Si", 0.1667, 1.0, 0.4941], ["Si", 0.3333, 0.3333, 0.4941], ["Si", 0.5, 0.6667, 0.4941], ["Si", 0.5, 0.1667, 0.4941], ["Si", 0.6667, 0.5, 0.4941], ["Si", 0.8333, 0.8333, 0.4941], ["Si", 0.6667, 1.0, 0.4941], ["Si", 0.8333, 0.3333, 0.4941], ["Si", 0.0, 0.6667, 0.4941], ["Si", 0.0, 0.1667, 0.4941], ["C", 0.1667, 0.6667, 0.4802], ["C", 0.3333, 0.0, 0.4802], ["C", 0.1667, 0.1667, 0.4802], ["C", 0.3333, 0.5, 0.4802], ["C", 0.5, 0.8333, 0.4802], ["C", 0.5, 0.3333, 0.4802], ["C", 0.6667, 0.6667, 0.4802], ["C", 0.8333, 0.0, 0.4802], ["C", 0.6667, 0.1667, 0.4802], ["C", 0.8333, 0.5, 0.4802], ["C", 0.0, 0.8333, 0.4802], ["C", 0.0, 0.3333, 0.4802], ["Si", 0.1667, 0.6667, 0.4385], ["Si", 0.3333, 0.0, 0.4385], ["Si", 0.1667, 0.1667, 0.4385], ["Si", 0.3333, 0.5, 0.4385], ["Si", 0.5, 0.8333, 0.4385], ["Si", 0.5, 0.3333, 0.4385], ["Si", 0.6667, 0.6667, 0.4385], ["Si", 0.8333, 0.0, 0.4385], ["Si", 0.6667, 0.1667, 0.4385], ["Si", 0.8333, 0.5, 0.4385], ["Si", 0.0, 0.8333, 0.4385], ["Si", 0.0, 0.3333, 0.4385], ["C", 1.0, 0.5, 0.4247], ["C", 0.1667, 0.8333, 0.4247], ["C", 0.0, 0.0, 0.4247], ["C", 0.1667, 0.3333, 0.4247], ["C", 0.3333, 0.6667, 0.4247], ["C", 0.3333, 0.1667, 0.4247], ["C", 0.5, 0.5, 0.4247], ["C", 0.6667, 0.8333, 0.4247], ["C", 0.5, 1.0, 0.4247], ["C", 0.6667, 0.3333, 0.4247], ["C", 0.8333, 0.6667, 0.4247], ["C", 0.8333, 0.1667, 0.4247], ["Si", 1.0, 0.5, 0.3829], ["Si", 0.1667, 0.8333, 0.3829], ["Si", 0.0, 0.0, 0.3829], ["Si", 0.1667, 0.3333, 0.3829], ["Si", 0.3333, 0.6667, 0.3829], ["Si", 0.3333, 0.1667, 0.3829], ["Si", 0.5, 0.5, 0.3829], ["Si", 0.6667, 0.8333, 0.3829], ["Si", 0.5, 1.0, 0.3829], ["Si", 0.6667, 0.3333, 0.3829], ["Si", 0.8333, 0.6667, 0.3829], ["Si", 0.8333, 0.1667, 0.3829], ["C", 0.1667, 0.6667, 0.369], ["C", 0.3333, 0.0, 0.369], ["C", 0.1667, 0.1667, 0.369], ["C", 0.3333, 0.5, 0.369], ["C", 0.5, 0.8333, 0.369], ["C", 0.5, 0.3333, 0.369], ["C", 0.6667, 0.6667, 0.369], ["C", 0.8333, 0.0, 0.369], ["C", 0.6667, 0.1667, 0.369], ["C", 0.8333, 0.5, 0.369], ["C", 0.0, 0.8333, 0.369], ["C", 0.0, 0.3333, 0.369], ["H", 0.1667, 0.6667, 0.3453], ["H", 0.3333, 0.0, 0.3453], ["H", 0.1667, 0.1667, 0.3453], ["H", 0.3333, 0.5, 0.3453], ["H", 0.5, 0.8333, 0.3453], ["H", 0.5, 0.3333, 0.3453], ["H", 0.6667, 0.6667, 0.3453], ["H", 0.8333, 0.0, 0.3453], ["H", 0.6667, 0.1667, 0.3453], ["H", 0.8333, 0.5, 0.3453], ["H", 0.0, 0.8333, 0.3453], ["H", 0.0, 0.3333, 0.3453], ["Si", 0.9943, 0.4943, 0.9994], ["Si", 0.1571, 0.8396, 0.9949], ["Si", 0.0034, 0.0051, 0.0014], ["Si", 0.1686, 0.3362, 0.0018], ["Si", 0.3277, 0.6656, 0.9985], ["Si", 0.3387, 0.177, 0.9989], ["Si", 0.4978, 0.5042, 0.001], ["Si", 0.6684, 0.8365, 0.9993], ["Si", 0.4995, 0.0042, 0.0003], ["Si", 0.6661, 0.3375, 0.0007], ["Si", 0.829, 0.6659, 0.9991], ["Si", 0.8346, 0.1676, 0.0025], ["C", 0.1623, 0.6704, 0.0107], ["C", 0.3303, 0.0035, 0.0111], ["C", 0.1716, 0.1718, 0.0144], ["C", 0.3318, 0.5045, 0.0149], ["C", 0.4975, 0.8345, 0.0122], ["C", 0.5005, 0.3385, 0.0145], ["C", 0.665, 0.6693, 0.0137], ["C", 0.8337, 0.001, 0.0145], ["C", 0.6663, 0.1687, 0.0146], ["C", 0.833, 0.5013, 0.014], ["C", 0.9969, 0.8348, 0.0138], ["C", 0.0012, 0.3342, 0.0147], ["Si", 0.1657, 0.6681, 0.0543], ["Si", 0.3319, 0.0002, 0.0546], ["Si", 0.1682, 0.1676, 0.056], ["Si", 0.3332, 0.5012, 0.0561], ["Si", 0.4994, 0.8332, 0.055], ["Si", 0.4999, 0.3341, 0.0559], ["Si", 0.6668, 0.6673, 0.0555], ["Si", 0.8331, 0.9994, 0.056], ["Si", 0.6664, 0.167, 0.056], ["Si", 0.8335, 0.5005, 0.0555], ["Si", 0.9997, 0.8331, 0.0552], ["Si", 0.0005, 0.334, 0.0562], ["C", 0.1667, 0.5, 0.0694], ["C", 0.3333, 0.8333, 0.0694], ["C", 0.1667, 1.0, 0.0694], ["C", 0.3333, 0.3333, 0.0694], ["C", 0.5, 0.6667, 0.0694], ["C", 0.5, 0.1667, 0.0694], ["C", 0.6667, 0.5, 0.0694], ["C", 0.8333, 0.8333, 0.0694], ["C", 0.6667, 1.0, 0.0694], ["C", 0.8333, 0.3333, 0.0694], ["C", 0.0, 0.6667, 0.0694], ["C", 0.0, 0.1667, 0.0694], ["Si", 0.1667, 0.5, 0.1112], ["Si", 0.3333, 0.8333, 0.1112], ["Si", 0.1667, 1.0, 0.1112], ["Si", 0.3333, 0.3333, 0.1112], ["Si", 0.5, 0.6667, 0.1112], ["Si", 0.5, 0.1667, 0.1112], ["Si", 0.6667, 0.5, 0.1112], ["Si", 0.8333, 0.8333, 0.1112], ["Si", 0.6667, 1.0, 0.1112], ["Si", 0.8333, 0.3333, 0.1112], ["Si", 0.0, 0.6667, 0.1112], ["Si", 0.0, 0.1667, 0.1112], ["C", 0.1667, 0.6667, 0.1252], ["C", 0.3333, 0.0, 0.1252], ["C", 0.1667, 0.1667, 0.1252], ["C", 0.3333, 0.5, 0.1252], ["C", 0.5, 0.8333, 0.1252], ["C", 0.5, 0.3333, 0.1252], ["C", 0.6667, 0.6667, 0.1252], ["C", 0.8333, 0.0, 0.1252], ["C", 0.6667, 0.1667, 0.1252], ["C", 0.8333, 0.5, 0.1252], ["C", 0.0, 0.8333, 0.1252], ["C", 0.0, 0.3333, 0.1252], ["Si", 0.1667, 0.6667, 0.1669], ["Si", 0.3333, 0.0, 0.1669], ["Si", 0.1667, 0.1667, 0.1669], ["Si", 0.3333, 0.5, 0.1669], ["Si", 0.5, 0.8333, 0.1669], ["Si", 0.5, 0.3333, 0.1669], ["Si", 0.6667, 0.6667, 0.1669], ["Si", 0.8333, 0.0, 0.1669], ["Si", 0.6667, 0.1667, 0.1669], ["Si", 0.8333, 0.5, 0.1669], ["Si", 0.0, 0.8333, 0.1669], ["Si", 0.0, 0.3333, 0.1669], ["C", 1.0, 0.5, 0.1806], ["C", 0.1667, 0.8333, 0.1806], ["C", 0.0, 0.0, 0.1806], ["C", 0.1667, 0.3333, 0.1806], ["C", 0.3333, 0.6667, 0.1806], ["C", 0.3333, 0.1667, 0.1806], ["C", 0.5, 0.5, 0.1806], ["C", 0.6667, 0.8333, 0.1806], ["C", 0.5, 1.0, 0.1806], ["C", 0.6667, 0.3333, 0.1806], ["C", 0.8333, 0.6667, 0.1806], ["C", 0.8333, 0.1667, 0.1806], ["Si", 1.0, 0.5, 0.2225], ["Si", 0.1667, 0.8333, 0.2225], ["Si", 0.0, 0.0, 0.2225], ["Si", 0.1667, 0.3333, 0.2225], ["Si", 0.3333, 0.6667, 0.2225], ["Si", 0.3333, 0.1667, 0.2225], ["Si", 0.5, 0.5, 0.2225], ["Si", 0.6667, 0.8333, 0.2225], ["Si", 0.5, 1.0, 0.2225], ["Si", 0.6667, 0.3333, 0.2225], ["Si", 0.8333, 0.6667, 0.2225], ["Si", 0.8333, 0.1667, 0.2225], ["C", 0.1667, 0.6667, 0.2364], ["C", 0.3333, 0.0, 0.2364], ["C", 0.1667, 0.1667, 0.2364], ["C", 0.3333, 0.5, 0.2364], ["C", 0.5, 0.8333, 0.2364], ["C", 0.5, 0.3333, 0.2364], ["C", 0.6667, 0.6667, 0.2364], ["C", 0.8333, 0.0, 0.2364], ["C", 0.6667, 0.1667, 0.2364], ["C", 0.8333, 0.5, 0.2364], ["C", 0.0, 0.8333, 0.2364], ["C", 0.0, 0.3333, 0.2364], ["H", 0.1667, 0.6667, 0.26], ["H", 0.3333, 0.0, 0.26], ["H", 0.1667, 0.1667, 0.26], ["H", 0.3333, 0.5, 0.26], ["H", 0.5, 0.8333, 0.26], ["H", 0.5, 0.3333, 0.26], ["H", 0.6667, 0.6667, 0.26], ["H", 0.8333, 0.0, 0.26], ["H", 0.6667, 0.1667, 0.26], ["H", 0.8333, 0.5, 0.26], ["H", 0.0, 0.8333, 0.26], ["H", 0.0, 0.3333, 0.26], ["N", 0.0523, 0.1181, 0.6922], ["O", 0.6819, 0.816, 0.6414], ["N", 0.2977, 0.123, 0.8573], ["O", 0.1589, 0.0804, 0.9144], ["O", 0.9017, 0.5678, 0.7928], ["Si", 0.4718, 0.2308, 0.7732], ["Si", 0.5623, 0.8134, 0.7929], ["Al", 0.6359, 0.1648, 0.8872], ["O", 0.8725, 0.8121, 0.7999], ["O", 0.6415, 0.3108, 0.6433], ["O", 0.9671, 0.9867, 0.8533], ["O", 0.5004, 0.8428, 0.9186], ["Al", 0.1979, 0.7569, 0.8404], ["Si", 0.7581, 0.7473, 0.9408], ["N", 0.5284, 0.9093, 0.7258], ["O", 0.1832, 0.3445, 0.965], ["O", 0.7002, 0.562, 0.8355], ["Al", 0.9946, 0.8112, 0.6652], ["O", 0.7979, 0.585, 0.8888], ["O", 0.9613, 0.3878, 0.6932], ["O", 0.5402, 0.6768, 0.689], ["O", 0.0763, 0.84, 0.884], ["Si", 0.6795, 0.6783, 0.6644], ["O", 0.8407, 0.1656, 0.9663], ["Si", 0.1917, 0.2291, 0.7876], ["O", 0.8485, 0.3164, 0.8223], ["O", 0.4726, 0.1646, 0.9064], ["O", 0.3625, 0.2056, 0.9614], ["O", 0.3571, 0.6849, 0.6394], ["O", 0.6201, 0.6584, 0.9201], ["Al", 0.1741, 0.7913, 0.7041], ["Al", 0.4837, 0.6753, 0.9389], ["Al", 0.5271, 0.3674, 0.6653], ["N", 0.7136, 0.1803, 0.9235], ["Al", 0.979, 0.495, 0.8192], ["O", 0.0251, 0.5029, 0.6424], ["O", 0.2524, 0.8382, 0.739], ["Al", 0.895, 0.9779, 0.8192], ["Si", 0.3271, 0.07, 0.8233], ["O", 0.4927, 0.1033, 0.8178], ["Si", 0.044, 0.1048, 0.7282], ["O", 0.5951, 0.0026, 0.8715], ["Al", 0.37, 0.3631, 0.7274], ["O", 0.6565, 0.3291, 0.9652], ["Al", 0.6415, 0.987, 0.9414], ["O", 0.3642, 0.5329, 0.733], ["Al", 0.8085, 0.8052, 0.7635], ["O", 0.779, 0.641, 0.747], ["O", 0.2126, 0.4358, 0.6686], ["Si", 0.9748, 0.6683, 0.8829], ["Al", 0.5131, 0.7256, 0.7259], ["O", 0.671, 0.5271, 0.6861], ["Si", 0.4793, 0.8375, 0.8809], ["O", 0.0265, 0.0296, 0.9662], ["Al", 0.983, 0.6451, 0.9457], ["Si", 0.9053, 0.3542, 0.727], ["O", 0.1723, 0.9456, 0.6869], ["Al", 0.6647, 0.2553, 0.8232], ["O", 0.3804, 0.2903, 0.6931], ["O", 0.4767, 0.5018, 0.9649], ["N", 0.6274, 0.2987, 0.8616], ["O", 0.9913, 0.9826, 0.642], ["Al", 0.7613, 0.4848, 0.7672], ["O", 0.9252, 0.963, 0.7441], ["O", 0.8077, 0.4342, 0.7326], ["O", 0.4486, 0.8627, 0.7811], ["Si", 0.6637, 0.4824, 0.8673], ["Al", 0.1584, 0.4748, 0.9404], ["O", 0.3328, 0.1875, 0.6434], ["Al", 0.2011, 0.4363, 0.7551], ["O", 0.4979, 0.3597, 0.75], ["O", 0.0168, 0.334, 0.9195], ["O", 0.2044, 0.6541, 0.69], ["N", 0.5156, 0.5191, 0.6444], ["O", 0.8049, 0.1811, 0.7337], ["Al", 0.539, 0.1843, 0.9433], ["N", 0.1255, 0.8406, 0.9569], ["O", 0.1784, 0.5962, 0.8176], ["Si", 0.0678, 0.9545, 0.9389], ["O", 0.3235, 0.4906, 0.9191], ["Al", 0.8131, 0.5853, 0.7118], ["O", 0.5181, 0.0108, 0.6407], ["O", 0.2798, 0.464, 0.8514], ["N", 0.6693, 0.8369, 0.9608], ["O", 0.0238, 0.6064, 0.9105], ["O", 0.6199, 0.7633, 0.7613], ["Si", 0.4447, 0.2413, 0.8762], ["Al", 0.8785, 0.9968, 0.6723], ["Si", 0.1033, 0.5005, 0.6736], ["O", 0.7401, 0.023, 0.6854], ["O", 0.0321, 0.1177, 0.7982], ["N", 0.4923, 0.4165, 0.882], ["O", 0.7122, 0.9302, 0.8078], ["Al", 0.2225, 0.1262, 0.6773], ["O", 0.3214, 0.7959, 0.8684], ["Al", 0.8745, 0.6731, 0.821], ["O", 0.6222, 0.1719, 0.6945], ["Si", 0.667, 0.066, 0.7121], ["O", 0.5145, 0.0214, 0.9634], ["N", 0.9857, 0.4735, 0.961], ["Si", 0.4164, 0.9266, 0.7508], ["Si", 0.2951, 0.5321, 0.8194], ["O", 0.0415, 0.432, 0.7488], ["O", 0.8237, 0.6755, 0.6414], ["O", 0.8283, 0.1779, 0.6401], ["Al", 0.403, 0.5237, 0.8803], ["O", 0.3198, 0.6441, 0.9615], ["N", 0.1836, 0.2432, 0.7467], ["Al", 0.3904, 0.5788, 0.6632], ["O", 0.1194, 0.8041, 0.6398], ["O", 0.5067, 0.7074, 0.873], ["Al", 0.3347, 0.3513, 0.9454], ["O", 0.6367, 0.3319, 0.7886], ["Si", 0.8802, 0.2934, 0.9402], ["Al", 0.1114, 0.0143, 0.8758], ["O", 0.8275, 0.8111, 0.6837], ["N", 0.8206, 0.6553, 0.9618], ["O", 0.905, 0.8617, 0.9234], ["N", 0.3203, 0.1792, 0.7945], ["N", 0.9955, 0.637, 0.8463], ["O", 0.2167, 0.8993, 0.8187], ["N", 0.242, 0.4076, 0.7922], ["Al", 0.6676, 0.1504, 0.6586], ["O", 0.4572, 0.6678, 0.8113], ["O", 0.9812, 0.6902, 0.6962], ["O", 0.4664, 0.0975, 0.755]]}, "structure_after_r2scan": {"lattice_angstrom": [[9.228, 5.328, 0.0], [-9.228, 5.328, 0.0], [0.0, 0.0, 45.269]], "sites_fractional": [["Si", 0.007, 0.5024, 0.6068], ["Si", 0.1591, 0.827, 0.6057], ["Si", 0.9948, 0.9934, 0.6056], ["Si", 0.1671, 0.3334, 0.5993], ["Si", 0.338, 0.6726, 0.6048], ["Si", 0.3329, 0.1651, 0.607], ["Si", 0.5042, 0.5012, 0.6059], ["Si", 0.667, 0.8281, 0.6059], ["Si", 0.501, 0.9978, 0.6056], ["Si", 0.6634, 0.3285, 0.6062], ["Si", 0.8321, 0.6654, 0.6049], ["Si", 0.831, 0.1667, 0.6046], ["C", 0.1686, 0.6664, 0.5913], ["C", 0.3305, 0.9975, 0.5931], ["C", 0.1649, 0.1636, 0.5927], ["C", 0.3351, 0.5, 0.5919], ["C", 0.504, 0.8343, 0.5909], ["C", 0.4987, 0.3317, 0.5923], ["C", 0.6664, 0.6639, 0.5905], ["C", 0.8322, 0.9991, 0.5921], ["C", 0.6656, 0.1669, 0.5906], ["C", 0.8348, 0.4973, 0.5936], ["C", 0.9968, 0.8316, 0.5904], ["C", 0.0008, 0.3335, 0.5914], ["Si", 0.167, 0.667, 0.55], ["Si", 0.333, 0.9995, 0.5507], ["Si", 0.1662, 0.1655, 0.5495], ["Si", 0.334, 0.5003, 0.5493], ["Si", 0.5011, 0.8341, 0.5498], ["Si", 0.5002, 0.3328, 0.5503], ["Si", 0.6667, 0.6661, 0.5496], ["Si", 0.8322, 0.9989, 0.5501], ["Si", 0.666, 0.1665, 0.5497], ["Si", 0.8337, 0.4995, 0.5506], ["Si", 0.9988, 0.8328, 0.5496], ["Si", 0.9999, 0.3337, 0.5492], ["C", 0.1667, 0.5, 0.536], ["C", 0.3333, 0.8333, 0.536], ["C", 0.1667, 1.0, 0.536], ["C", 0.3333, 0.3333, 0.536], ["C", 0.5, 0.6667, 0.536], ["C", 0.5, 0.1667, 0.536], ["C", 0.6667, 0.5, 0.536], ["C", 0.8333, 0.8333, 0.536], ["C", 0.6667, 1.0, 0.536], ["C", 0.8333, 0.3333, 0.536], ["C", 0.0, 0.6667, 0.536], ["C", 0.0, 0.1667, 0.536], ["Si", 0.1667, 0.5, 0.4941], ["Si", 0.3333, 0.8333, 0.4941], ["Si", 0.1667, 1.0, 0.4941], ["Si", 0.3333, 0.3333, 0.4941], ["Si", 0.5, 0.6667, 0.4941], ["Si", 0.5, 0.1667, 0.4941], ["Si", 0.6667, 0.5, 0.4941], ["Si", 0.8333, 0.8333, 0.4941], ["Si", 0.6667, 1.0, 0.4941], ["Si", 0.8333, 0.3333, 0.4941], ["Si", 0.0, 0.6667, 0.4941], ["Si", 0.0, 0.1667, 0.4941], ["C", 0.1667, 0.6667, 0.4802], ["C", 0.3333, 0.0, 0.4802], ["C", 0.1667, 0.1667, 0.4802], ["C", 0.3333, 0.5, 0.4802], ["C", 0.5, 0.8333, 0.4802], ["C", 0.5, 0.3333, 0.4802], ["C", 0.6667, 0.6667, 0.4802], ["C", 0.8333, 0.0, 0.4802], ["C", 0.6667, 0.1667, 0.4802], ["C", 0.8333, 0.5, 0.4802], ["C", 0.0, 0.8333, 0.4802], ["C", 0.0, 0.3333, 0.4802], ["Si", 0.1667, 0.6667, 0.4385], ["Si", 0.3333, 0.0, 0.4385], ["Si", 0.1667, 0.1667, 0.4385], ["Si", 0.3333, 0.5, 0.4385], ["Si", 0.5, 0.8333, 0.4385], ["Si", 0.5, 0.3333, 0.4385], ["Si", 0.6667, 0.6667, 0.4385], ["Si", 0.8333, 0.0, 0.4385], ["Si", 0.6667, 0.1667, 0.4385], ["Si", 0.8333, 0.5, 0.4385], ["Si", 0.0, 0.8333, 0.4385], ["Si", 0.0, 0.3333, 0.4385], ["C", 1.0, 0.5, 0.4247], ["C", 0.1667, 0.8333, 0.4247], ["C", 0.0, 0.0, 0.4247], ["C", 0.1667, 0.3333, 0.4247], ["C", 0.3333, 0.6667, 0.4247], ["C", 0.3333, 0.1667, 0.4247], ["C", 0.5, 0.5, 0.4247], ["C", 0.6667, 0.8333, 0.4247], ["C", 0.5, 1.0, 0.4247], ["C", 0.6667, 0.3333, 0.4247], ["C", 0.8333, 0.6667, 0.4247], ["C", 0.8333, 0.1667, 0.4247], ["Si", 1.0, 0.5, 0.3829], ["Si", 0.1667, 0.8333, 0.3829], ["Si", 0.0, 0.0, 0.3829], ["Si", 0.1667, 0.3333, 0.3829], ["Si", 0.3333, 0.6667, 0.3829], ["Si", 0.3333, 0.1667, 0.3829], ["Si", 0.5, 0.5, 0.3829], ["Si", 0.6667, 0.8333, 0.3829], ["Si", 0.5, 1.0, 0.3829], ["Si", 0.6667, 0.3333, 0.3829], ["Si", 0.8333, 0.6667, 0.3829], ["Si", 0.8333, 0.1667, 0.3829], ["C", 0.1667, 0.6667, 0.369], ["C", 0.3333, 0.0, 0.369], ["C", 0.1667, 0.1667, 0.369], ["C", 0.3333, 0.5, 0.369], ["C", 0.5, 0.8333, 0.369], ["C", 0.5, 0.3333, 0.369], ["C", 0.6667, 0.6667, 0.369], ["C", 0.8333, 0.0, 0.369], ["C", 0.6667, 0.1667, 0.369], ["C", 0.8333, 0.5, 0.369], ["C", 0.0, 0.8333, 0.369], ["C", 0.0, 0.3333, 0.369], ["H", 0.1667, 0.6667, 0.3453], ["H", 0.3333, 0.0, 0.3453], ["H", 0.1667, 0.1667, 0.3453], ["H", 0.3333, 0.5, 0.3453], ["H", 0.5, 0.8333, 0.3453], ["H", 0.5, 0.3333, 0.3453], ["H", 0.6667, 0.6667, 0.3453], ["H", 0.8333, 0.0, 0.3453], ["H", 0.6667, 0.1667, 0.3453], ["H", 0.8333, 0.5, 0.3453], ["H", 0.0, 0.8333, 0.3453], ["H", 0.0, 0.3333, 0.3453], ["Si", 0.994, 0.4917, 0.9996], ["Si", 0.1577, 0.8373, 0.9952], ["Si", 0.0035, 0.0034, 0.0013], ["Si", 0.1683, 0.3343, 0.002], ["Si", 0.3279, 0.6635, 0.9986], ["Si", 0.3379, 0.1751, 0.9989], ["Si", 0.4983, 0.5028, 0.0014], ["Si", 0.6691, 0.8342, 0.9995], ["Si", 0.5005, 0.0023, 0.0002], ["Si", 0.6656, 0.335, 0.0007], ["Si", 0.8293, 0.6634, 0.9994], ["Si", 0.8351, 0.1658, 0.0028], ["C", 0.1625, 0.6681, 0.0108], ["C", 0.3313, 0.0021, 0.011], ["C", 0.1708, 0.1699, 0.0145], ["C", 0.3318, 0.5028, 0.0151], ["C", 0.4978, 0.8327, 0.0121], ["C", 0.5006, 0.3369, 0.0145], ["C", 0.6656, 0.6676, 0.014], ["C", 0.834, 0.9993, 0.0145], ["C", 0.6666, 0.167, 0.0146], ["C", 0.8328, 0.4989, 0.0141], ["C", 0.9972, 0.8333, 0.0139], ["C", 0.0012, 0.3324, 0.015], ["Si", 0.1656, 0.6675, 0.0542], ["Si", 0.332, 0.0001, 0.0545], ["Si", 0.1681, 0.1674, 0.0559], ["Si", 0.333, 0.5008, 0.0561], ["Si", 0.4993, 0.8327, 0.0549], ["Si", 0.4999, 0.3339, 0.0558], ["Si", 0.6669, 0.667, 0.0555], ["Si", 0.8332, 0.999, 0.0559], ["Si", 0.6665, 0.1667, 0.0559], ["Si", 0.8334, 0.5, 0.0555], ["Si", 0.9996, 0.8329, 0.0552], ["Si", 0.0005, 0.3335, 0.0562], ["C", 0.1667, 0.5, 0.0694], ["C", 0.3333, 0.8333, 0.0694], ["C", 0.1667, 1.0, 0.0694], ["C", 0.3333, 0.3333, 0.0694], ["C", 0.5, 0.6667, 0.0694], ["C", 0.5, 0.1667, 0.0694], ["C", 0.6667, 0.5, 0.0694], ["C", 0.8333, 0.8333, 0.0694], ["C", 0.6667, 1.0, 0.0694], ["C", 0.8333, 0.3333, 0.0694], ["C", 0.0, 0.6667, 0.0694], ["C", 0.0, 0.1667, 0.0694], ["Si", 0.1667, 0.5, 0.1112], ["Si", 0.3333, 0.8333, 0.1112], ["Si", 0.1667, 1.0, 0.1112], ["Si", 0.3333, 0.3333, 0.1112], ["Si", 0.5, 0.6667, 0.1112], ["Si", 0.5, 0.1667, 0.1112], ["Si", 0.6667, 0.5, 0.1112], ["Si", 0.8333, 0.8333, 0.1112], ["Si", 0.6667, 1.0, 0.1112], ["Si", 0.8333, 0.3333, 0.1112], ["Si", 0.0, 0.6667, 0.1112], ["Si", 0.0, 0.1667, 0.1112], ["C", 0.1667, 0.6667, 0.1252], ["C", 0.3333, 0.0, 0.1252], ["C", 0.1667, 0.1667, 0.1252], ["C", 0.3333, 0.5, 0.1252], ["C", 0.5, 0.8333, 0.1252], ["C", 0.5, 0.3333, 0.1252], ["C", 0.6667, 0.6667, 0.1252], ["C", 0.8333, 0.0, 0.1252], ["C", 0.6667, 0.1667, 0.1252], ["C", 0.8333, 0.5, 0.1252], ["C", 0.0, 0.8333, 0.1252], ["C", 0.0, 0.3333, 0.1252], ["Si", 0.1667, 0.6667, 0.1669], ["Si", 0.3333, 0.0, 0.1669], ["Si", 0.1667, 0.1667, 0.1669], ["Si", 0.3333, 0.5, 0.1669], ["Si", 0.5, 0.8333, 0.1669], ["Si", 0.5, 0.3333, 0.1669], ["Si", 0.6667, 0.6667, 0.1669], ["Si", 0.8333, 0.0, 0.1669], ["Si", 0.6667, 0.1667, 0.1669], ["Si", 0.8333, 0.5, 0.1669], ["Si", 0.0, 0.8333, 0.1669], ["Si", 0.0, 0.3333, 0.1669], ["C", 1.0, 0.5, 0.1806], ["C", 0.1667, 0.8333, 0.1806], ["C", 0.0, 0.0, 0.1806], ["C", 0.1667, 0.3333, 0.1806], ["C", 0.3333, 0.6667, 0.1806], ["C", 0.3333, 0.1667, 0.1806], ["C", 0.5, 0.5, 0.1806], ["C", 0.6667, 0.8333, 0.1806], ["C", 0.5, 1.0, 0.1806], ["C", 0.6667, 0.3333, 0.1806], ["C", 0.8333, 0.6667, 0.1806], ["C", 0.8333, 0.1667, 0.1806], ["Si", 1.0, 0.5, 0.2225], ["Si", 0.1667, 0.8333, 0.2225], ["Si", 0.0, 0.0, 0.2225], ["Si", 0.1667, 0.3333, 0.2225], ["Si", 0.3333, 0.6667, 0.2225], ["Si", 0.3333, 0.1667, 0.2225], ["Si", 0.5, 0.5, 0.2225], ["Si", 0.6667, 0.8333, 0.2225], ["Si", 0.5, 1.0, 0.2225], ["Si", 0.6667, 0.3333, 0.2225], ["Si", 0.8333, 0.6667, 0.2225], ["Si", 0.8333, 0.1667, 0.2225], ["C", 0.1667, 0.6667, 0.2364], ["C", 0.3333, 0.0, 0.2364], ["C", 0.1667, 0.1667, 0.2364], ["C", 0.3333, 0.5, 0.2364], ["C", 0.5, 0.8333, 0.2364], ["C", 0.5, 0.3333, 0.2364], ["C", 0.6667, 0.6667, 0.2364], ["C", 0.8333, 0.0, 0.2364], ["C", 0.6667, 0.1667, 0.2364], ["C", 0.8333, 0.5, 0.2364], ["C", 0.0, 0.8333, 0.2364], ["C", 0.0, 0.3333, 0.2364], ["H", 0.1667, 0.6667, 0.26], ["H", 0.3333, 0.0, 0.26], ["H", 0.1667, 0.1667, 0.26], ["H", 0.3333, 0.5, 0.26], ["H", 0.5, 0.8333, 0.26], ["H", 0.5, 0.3333, 0.26], ["H", 0.6667, 0.6667, 0.26], ["H", 0.8333, 0.0, 0.26], ["H", 0.6667, 0.1667, 0.26], ["H", 0.8333, 0.5, 0.26], ["H", 0.0, 0.8333, 0.26], ["H", 0.0, 0.3333, 0.26], ["N", 0.0561, 0.1108, 0.693], ["O", 0.6817, 0.8096, 0.6415], ["N", 0.3027, 0.1117, 0.8572], ["O", 0.1594, 0.0714, 0.914], ["O", 0.9083, 0.5541, 0.7932], ["Si", 0.4777, 0.2187, 0.7731], ["Si", 0.5668, 0.7995, 0.7926], ["Al", 0.6407, 0.1557, 0.8869], ["O", 0.88, 0.8002, 0.8003], ["O", 0.64, 0.3066, 0.6432], ["O", 0.9711, 0.9819, 0.8538], ["O", 0.5031, 0.8349, 0.9185], ["Al", 0.2042, 0.7432, 0.84], ["Si", 0.7596, 0.7414, 0.9409], ["N", 0.5343, 0.8986, 0.7254], ["O", 0.1838, 0.344, 0.9652], ["O", 0.7087, 0.5535, 0.8359], ["Al", 0.9946, 0.8026, 0.6656], ["O", 0.8041, 0.5713, 0.8893], ["O", 0.964, 0.3766, 0.6927], ["O", 0.5419, 0.6687, 0.6889], ["O", 0.0761, 0.8299, 0.8832], ["Si", 0.681, 0.6731, 0.6641], ["O", 0.8429, 0.1623, 0.9665], ["Si", 0.1978, 0.2156, 0.788], ["O", 0.8531, 0.3021, 0.8227], ["O", 0.4766, 0.1555, 0.9063], ["O", 0.3579, 0.2044, 0.9618], ["O", 0.3607, 0.6817, 0.6396], ["O", 0.622, 0.6517, 0.9203], ["Al", 0.1763, 0.7821, 0.7039], ["Al", 0.4855, 0.668, 0.9395], ["Al", 0.5277, 0.363, 0.6653], ["N", 0.7181, 0.1751, 0.9234], ["Al", 0.9846, 0.48, 0.8197], ["O", 0.0245, 0.4996, 0.6423], ["O", 0.2578, 0.8277, 0.7386], ["Al", 0.9, 0.9661, 0.8194], ["Si", 0.3329, 0.0569, 0.8235], ["O", 0.4982, 0.0889, 0.8184], ["Si", 0.0484, 0.093, 0.7289], ["O", 0.6002, 0.9934, 0.8715], ["Al", 0.3752, 0.3523, 0.7278], ["O", 0.6553, 0.3237, 0.9651], ["Al", 0.6437, 0.9798, 0.9413], ["O", 0.3681, 0.5215, 0.7333], ["Al", 0.8136, 0.7925, 0.7641], ["O", 0.7846, 0.6282, 0.7476], ["O", 0.2124, 0.4274, 0.6661], ["Si", 0.9812, 0.6583, 0.8828], ["Al", 0.5168, 0.7144, 0.7261], ["O", 0.6732, 0.5204, 0.6862], ["Si", 0.4847, 0.8284, 0.8808], ["O", 0.0268, 0.0249, 0.966], ["Al", 0.9847, 0.6414, 0.9457], ["Si", 0.9101, 0.3421, 0.7265], ["O", 0.1753, 0.9377, 0.6872], ["Al", 0.6696, 0.2414, 0.8232], ["O", 0.3833, 0.2819, 0.6931], ["O", 0.4784, 0.5026, 0.9653], ["N", 0.6321, 0.2889, 0.8614], ["O", 0.9918, 0.9808, 0.642], ["Al", 0.7682, 0.4722, 0.7676], ["O", 0.9294, 0.9498, 0.7444], ["O", 0.8137, 0.4232, 0.7326], ["O", 0.4517, 0.8464, 0.7805], ["Si", 0.6694, 0.4717, 0.8675], ["Al", 0.1606, 0.4745, 0.9403], ["O", 0.3311, 0.1824, 0.6433], ["Al", 0.2056, 0.4229, 0.7558], ["O", 0.5033, 0.3471, 0.7499], ["O", 0.0203, 0.3304, 0.9197], ["O", 0.2044, 0.6429, 0.6899], ["N", 0.5177, 0.5146, 0.6444], ["O", 0.8095, 0.1689, 0.7332], ["Al", 0.548, 0.1797, 0.9425], ["N", 0.1248, 0.8357, 0.9572], ["O", 0.1843, 0.5828, 0.8175], ["Si", 0.0689, 0.9491, 0.939], ["O", 0.3276, 0.4864, 0.9193], ["Al", 0.8145, 0.5728, 0.712], ["O", 0.5188, 0.0081, 0.6407], ["O", 0.2868, 0.4547, 0.852], ["N", 0.6703, 0.8316, 0.9609], ["O", 0.0345, 0.6039, 0.9111], ["O", 0.6245, 0.7493, 0.7611], ["Si", 0.4487, 0.2317, 0.876], ["Al", 0.8835, 0.9906, 0.6729], ["Si", 0.1032, 0.4911, 0.6728], ["O", 0.7434, 0.0178, 0.6841], ["O", 0.0381, 0.1033, 0.7982], ["N", 0.4985, 0.4076, 0.8821], ["O", 0.7171, 0.9162, 0.8074], ["Al", 0.2246, 0.1183, 0.6773], ["O", 0.3257, 0.7834, 0.8684], ["Al", 0.8825, 0.6612, 0.8213], ["O", 0.6242, 0.1629, 0.6949], ["Si", 0.67, 0.0557, 0.7115], ["O", 0.5176, 0.0171, 0.9632], ["N", 0.9854, 0.4686, 0.9611], ["Si", 0.4223, 0.9147, 0.7505], ["Si", 0.3012, 0.5192, 0.8197], ["O", 0.0458, 0.4166, 0.7484], ["O", 0.8241, 0.6706, 0.6414], ["O", 0.8287, 0.1822, 0.6398], ["Al", 0.4117, 0.5176, 0.8806], ["O", 0.3201, 0.6411, 0.9615], ["N", 0.1894, 0.2306, 0.7473], ["Al", 0.3918, 0.5732, 0.663], ["O", 0.1187, 0.7999, 0.6399], ["O", 0.5155, 0.7008, 0.8728], ["Al", 0.3365, 0.3509, 0.9463], ["O", 0.6423, 0.319, 0.7887], ["Si", 0.8838, 0.289, 0.9404], ["Al", 0.1153, 0.0057, 0.8757], ["O", 0.8298, 0.805, 0.6837], ["N", 0.8205, 0.6489, 0.962], ["O", 0.9063, 0.8542, 0.9234], ["N", 0.3268, 0.1659, 0.7945], ["N", 0.0022, 0.6225, 0.8467], ["O", 0.2214, 0.8863, 0.8188], ["N", 0.2473, 0.3935, 0.7928], ["Al", 0.6683, 0.1463, 0.6586], ["O", 0.463, 0.6545, 0.8112], ["O", 0.9825, 0.6816, 0.6963], ["O", 0.4746, 0.0855, 0.7553]]}, "definitions": "The barrier for holes is the channel's valence edge less the insulator's, and that for electrons is the insulator's conduction edge less the channel's. By our own rule, the glass's valence edge passes over one filled level for every 20 anions, which in oxides usually puts it 0.2 to 0.7 eV under the highest, and with nitrogen can put it further. Its conduction edge passes over up to as many empty levels that are spread over fewer than ten atoms.", "run_times": ["r²SCAN and HSE06 on the channel's crystal (8 atoms): 8 s on 16 vCPUs (Intel Xeon).", "melt, quench and vibrations of the glass with PET-MAD, 6 runs (122 atoms): 1,473 to 1,569 s each on 4 vCPUs (Intel Xeon).", "r²SCAN relaxation of the glass in the DFT code, 6 runs (122 atoms): 117 to 403 s each on 16 vCPUs (AMD EPYC, Intel Xeon).", "levels of the glass in the DFT code, once with HSE06 and twice with dielectric-dependent PBE0, 6 runs (122 atoms): 204 to 504 s each on 16 vCPUs (Intel Xeon).", "melt and quench of the insulator on the channel with PET-MAD, 10 runs (294 atoms): 1,216 to 2,300 s each on 16 vCPUs (AMD EPYC, Intel Xeon).", "r²SCAN relaxation of the stack in the DFT code, 10 runs (390 atoms): 156 to 381 s each on 16 vCPUs (AMD EPYC, Intel Xeon)."]}